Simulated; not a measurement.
{"formula": "Sb2Se3", "space_group": "R-3m", "property": "shifts of the vibrations at Γ with pressure", "method": {"name": "harmonic modes at Γ, from force constants by displacements in r²SCAN+rVV10, in cells with 1% less and more volume, with the shape and atoms relaxed", "program": "The DFT code, with our own scripts for the modes and their slopes", "known_error": "In our tests on 14 insulators without moments, half of 62 measured slopes, all under 10 cm⁻¹ per GPa, were met within 0.4, and nine in ten within 1.1."}, "notes": ["A Grüneisen parameter is −d ln ν/d ln V, and a slope is that times the frequency over the bulk modulus, both at zero pressure and 0 K.", "In our tests, two codes' Grüneisen parameters differed by up to 0.15 for lines above 170 cm⁻¹, and mostly by up to 0.4 for those from 90 to 150, and none under 90 was compared. For a line near 90 cm⁻¹ that pressure softens fast, they were −5.9 and −4.4.", "Polar modes are taken at their transverse frequencies.", "The values leave out spin–orbit coupling.", "The remaining notes are on the crystal's structure and ground state.", "With spin–orbit coupling a gap in r²SCAN+rVV10 is usually too narrow, so it needn't be nearer the real one than the gap without."], "caution": "The crystal's structure or ground state is in some doubt; see the notes after the results.", "values": {"highest_mode_slope_cm-1_per_GPa": 2.8, "highest_mode_gruneisen_parameter": 0.42, "least_gruneisen_parameter_of_modes_from_50_cm-1": -0.06, "modes": [{"frequency_cm-1": 50, "symmetry": "Eg", "allowed_in": "Raman", "gruneisen_parameter": 1.5, "slope_cm-1_per_GPa": 2.3, "kinetic_energy_and_motion": "Sb 77%, Se 23%"}, {"frequency_cm-1": 68, "symmetry": "Eu", "allowed_in": "infrared", "gruneisen_parameter": 2.5, "slope_cm-1_per_GPa": 5.5, "kinetic_energy_and_motion": "Se 51%, Sb 49%; stretches Sb–Se"}, {"frequency_cm-1": 87, "symmetry": "A1g", "allowed_in": "Raman", "gruneisen_parameter": 1.6, "slope_cm-1_per_GPa": 4.5, "kinetic_energy_and_motion": "Sb 51%, Se 49%"}, {"frequency_cm-1": 135, "symmetry": "Eu", "allowed_in": "infrared", "gruneisen_parameter": 0.5, "slope_cm-1_per_GPa": 2.0, "kinetic_energy_and_motion": "Se 100%"}, {"frequency_cm-1": 135, "symmetry": "Eg", "allowed_in": "Raman", "gruneisen_parameter": 1.2, "slope_cm-1_per_GPa": 5.1, "kinetic_energy_and_motion": "Se 77%, Sb 23%"}, {"frequency_cm-1": 150, "symmetry": "A2u", "allowed_in": "infrared", "gruneisen_parameter": 0.2, "slope_cm-1_per_GPa": 1.1, "kinetic_energy_and_motion": "Se 96%; stretches Sb–Se"}, {"frequency_cm-1": 187, "symmetry": "A2u", "allowed_in": "infrared", "gruneisen_parameter": -0.06, "slope_cm-1_per_GPa": -0.4, "kinetic_energy_and_motion": "Se 54%, Sb 46%; stretches Sb–Se"}, {"frequency_cm-1": 210, "symmetry": "A1g", "allowed_in": "Raman", "gruneisen_parameter": 0.42, "slope_cm-1_per_GPa": 2.8, "kinetic_energy_and_motion": "Se 51%, Sb 49%"}], "bulk_modulus_GPa": 32, "percent_change_of_axes_for_1_percent_of_volume": {"a": 0.15, "c": 0.7}}, "measured": ["Measured on Sb2Se3 (Pnma): bulk modulus 30 GPa (powder, pressure-volume equation of state)."], "structure": {"cell": {"a": 4.03, "c": 28.992}, "sites": [["Sb", "6c", 0, 0, 0.3981], ["Se", "3a", 0, 0, 0], ["Se", "6c", 0, 0, 0.2153]], "relaxed_in": "r²SCAN+rVV10", "starting_structure": "a calculated one from the Open Quantum Materials Database"}, "ground_state": {"method": "r²SCAN+rVV10", "program": "dft", "energy_above_hull_meV_per_atom": 17, "magnetic_order": "none"}, "notes_on_the_results": {"notes": ["A separate calculation of its harmonic spectrum, by frozen waves, found no imaginary mode at its own wavevectors.", "The remaining notes are on the crystal's structure and ground state.", "The crystal lies 17 meV per atom above another structure of this formula, a measured one (COD 1537807) in space group Pnma, whose strongest bonds, judged by their lengths, form chains.", "In r²SCAN+rVV10, a gap as narrow as this crystal's is often half the real one, or less."]}, "run_times": {"this_property": ["r²SCAN+rVV10 relaxation in a fixed cell, 5 runs (5 atoms, 392 k-points): from 4 s (2 steps) to 8 s (4 steps) on 16 vCPUs (AMD EPYC), summing to 29 s.", "r²SCAN+rVV10 finite-difference Γ-point phonons with their ground state, 4 runs (5 atoms): from 44 s (392 k-points) to 2.0 min (1,250 k-points) on 16 vCPUs (Intel Xeon), summing to 5.5 min.", "Together these used 96 vCPU-minutes."]}}